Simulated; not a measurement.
{"formula": "BaPb", "space_group": "Cmcm", "property": "Seebeck coefficient against doping and temperature", "of": {"carriers": "holes"}, "method": {"name": "Boltzmann equation at a constant relaxation time, on HSE06's bands with spin–orbit coupling, as our own script fitted them to its levels and r²SCAN's", "program": "The DFT code and BoltzTraP2 26.3.1", "known_error": "In our tests on five undoped semimetals at 300 K, it had the wrong sign in two, and missed the measured coefficients by 8 to 79 μV/K, while it gave another, Fe₂VAl, a false gap of about 1 eV. In later tests with the DFT code on ScAs and WSi₂, whose bands overlap by over 1 eV, it had the right signs, and missed their small coefficients by up to 7 μV/K. Our only test on a doped crystal whose bands overlap by over 0.1 eV in r²SCAN was Cu₃SbSe₄, which is really a semiconductor, and there it missed measured coefficients by up to 370 μV/K."}, "notes": ["BoltzTraP2 interpolated the bands from 825 k-points that symmetry leaves distinct, and misses further points near the edges by about 3 meV.", "Each mass is that of one parabolic band with as many holes and the same conductivity or Seebeck coefficient. Those are of the holes alone, and count the undoped crystal's own among them.", "The values without an axis are for grains of all orientations side by side.", "While one sign of carrier conducts, the coefficient depends on how the relaxation time changes with energy, and not on its length. The second set of values has scattering in proportion to the density of states, which in doped crystals missed measurements by more, nearly always falling short, and sometimes had the wrong sign. Among undoped semimetals it had the measured sign in CoSi, NbP, NbAs, TaAs and ScAs, but on r²SCAN's bands not in Fe₂VAl.", "Doping only moves the Fermi level in the static crystal's bands, which is crude at 10²¹ per cm³. Phonon drag and polarons are left out, and whether the crystal can be so doped or so heated isn't calculated."], "caution": "Some of these results are doubtful; see the notes after them.", "values": {"net_doping_per_cm3": [1e+18, 1e+19, 1e+20, 1e+21], "seebeck_coefficient_microvolt_per_K": {"300 K": [-6, -6, -5, 1], "600 K": [-12, -12, -11, -1], "900 K": [-18, -18, -17, -3]}, "seebeck_coefficient_with_scattering_by_density_of_states_microvolt_per_K": {"300 K": [2, 2, 1, 14], "600 K": [12, 12, 12, 15], "900 K": [23, 23, 22, 16]}, "seebeck_coefficient_by_axis_microvolt_per_K": {"a": {"300 K": [3, 3, 3, 6], "600 K": [8, 8, 9, 13], "900 K": [15, 15, 15, 18]}, "b": {"300 K": [-34, -34, -35, -18], "600 K": [-69, -68, -68, -40], "900 K": [-101, -101, -100, -70]}, "c": {"300 K": [-7, -7, -6, -3], "600 K": [-15, -15, -14, -8], "900 K": [-24, -24, -23, -13]}}, "conductivity_over_relaxation_time_1e18_per_ohm_m_s": {"300 K": [85, 85, 84, 77], "600 K": [86, 86, 85, 79], "900 K": [87, 87, 86, 81]}, "conductivity_over_relaxation_time_by_axis_1e18_per_ohm_m_s": {"a": {"300 K": [90, 90, 90, 100], "600 K": [90, 90, 91, 100], "900 K": [91, 91, 92, 100]}, "b": {"300 K": [23, 23, 21, 11], "600 K": [24, 24, 22, 12], "900 K": [26, 26, 24, 13]}, "c": {"300 K": [140, 140, 140, 120], "600 K": [140, 140, 140, 120], "900 K": [140, 140, 140, 120]}}, "undoped_seebeck_coefficient_microvolt_per_K": {"300 K": -6, "600 K": -12, "900 K": -18}, "undoped_seebeck_coefficient_with_scattering_by_density_of_states_microvolt_per_K": {"300 K": 2, "600 K": 12, "900 K": 23}, "undoped_seebeck_coefficient_by_axis_microvolt_per_K": {"a": {"300 K": 3, "600 K": 8, "900 K": 15}, "b": {"300 K": -34, "600 K": -69, "900 K": -101}, "c": {"300 K": -7, "600 K": -15, "900 K": -24}}, "undoped_conductivity_over_relaxation_time_1e18_per_ohm_m_s": {"300 K": 85, "600 K": 86, "900 K": 87}, "undoped_conductivity_over_relaxation_time_by_axis_1e18_per_ohm_m_s": {"a": {"300 K": 90, "600 K": 90, "900 K": 91}, "b": {"300 K": 23, "600 K": 24, "900 K": 26}, "c": {"300 K": 140, "600 K": 140, "900 K": 140}}, "undoped_carriers_of_each_sign_per_cm3": {"300 K": 4.4e+20, "600 K": 4.8e+20, "900 K": 5.6e+20}, "fermi_level_below_the_valence_band_top_eV": {"300 K": [0.33, 0.33, 0.34, 0.51], "600 K": [0.33, 0.33, 0.35, 0.51], "900 K": [0.34, 0.35, 0.36, 0.52]}, "conductivity_mass_in_electron_masses": {"300 K": [0.27, 0.28, 0.29, 0.44], "600 K": [0.3, 0.3, 0.31, 0.45], "900 K": [0.34, 0.34, 0.35, 0.48]}, "seebeck_mass_in_electron_masses": {"300 K": [0.46, 0.46, 0.46, 0.43], "600 K": [0.47, 0.47, 0.47, 0.4], "900 K": [0.48, 0.48, 0.47, 0.39]}, "doping_at_that_power_factor_per_cm3": {"300 K": 1e+21}, "seebeck_coefficient_at_that_power_factor_microvolt_per_K": {"300 K": 1}, "overlap_of_these_bands_eV": 0.62}, "structure": {"cell": {"a": 5.388, "b": 12.736, "c": 4.867}, "sites": [["Ba", "4c", 0, 0.1318, 0.25], ["Pb", "4c", 0, 0.422, 0.25]], "relaxed_in": "r²SCAN", "starting_structure": "a calculated one from the Materials Project"}, "ground_state": {"method": "r²SCAN", "program": "dft", "energy_above_hull_meV_per_atom": 0, "magnetic_order": "none"}, "notes_on_the_results": {"notes": ["The bands are r²SCAN's, corrected by a fit to HSE06's own levels at 63 k-points. Near the edges the fit misses a point that is left out of it by about 4 meV, on average.", "The bands have an overlap of 0.62 eV, against an overlap of 0.56 eV in r²SCAN with spin–orbit coupling. A narrow gap or an overlap can change much with the method, and these results with it.", "Within 0.3 eV of their top, the valence bands have maxima at a point near k = (0.03, 1, 0.15) (2 valleys). Here k is in the reciprocal axes of the conventional cell. Valleys with a barrier of under 15 meV between them count as one.", "If the real crystal has a gap, even HSE06 may leave it too narrow or closed, since the structure was relaxed without one, which can move the bonds that set it.", "The undoped crystal's own electrons and holes change the coefficient by 10 μV/K or more up to 10²¹ per cm³ at 300 K, up to 10²¹ at 600 K and up to 10²¹ at 900 K, and the second set's often at heavier doping and lower temperature too. Those values, of which some even have their sign reversed, hang on the overlap, and on giving electrons and holes the same relaxation time.", "The undoped values hang on the overlap, and the coefficient above all on the assumption that electrons and holes have the same relaxation time. At 300, 600 and 900 K the two sets disagree even in its sign, so the bands alone don't settle it.", "The highest power factor is sought among the dopings of 10¹⁷ to 10²¹ per cm³ that give the coefficient the carriers' own sign, and leave the Fermi level within 0.5 eV of the overlap. At 300 K it is still rising at one of those limits. At 600 and 900 K there is no such doping. At 300 K its coefficient is under 100 μV/K in size, so the carriers' own conduction of heat would leave a poor thermoelectric."]}, "run_times": {"this_property": ["r²SCAN+SOC single point with band energies, 10 runs (4 atoms, 336 k-points): from 7 s (bands at 16 k-points) to 53 s (bands at 142 k-points) on 16 vCPUs, summing to 3.6 min.", "Gaussian-process model of a hybrid's correction to the bands, 3 runs: 1 to 2 s each on 4 vCPUs (AMD EPYC), summing to 4 s.", "HSE06+SOC single point with band energies, 2 runs (4 atoms, 48 k-points, light settings): 37 s (bands at 20 k-points) and 51 s (bands at 27 k-points) on 16 vCPUs (AMD EPYC).", "BoltzTraP2, band interpolation and Boltzmann transport (4 atoms, 6 bands, 825 irreducible k-points): 22 s on 4 vCPUs (AMD EPYC).", "BoltzTraP2, band interpolation and search for valleys (4 atoms, 6 bands, 825 irreducible k-points): 19 s on 4 vCPUs (AMD EPYC).", "Together these used 84 vCPU-minutes."]}}